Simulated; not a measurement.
{"formula": "KFeCl4", "space_group": "Pnna", "property": "Bader charges", "method": {"name": "r²SCAN+U+rVV10 (U = 2.5 eV on Fe), with Bader's analysis of the density", "program": "our DFT code", "known_error": "In our tests on over 100 crystals, our DFT code's and VASP's mean charges of an element differed by 0.01 e in the median, and by about 0.3 e at most, in perchlorates, where our DFT code's match a calculation with all the electrons."}, "notes": ["A Bader charge is not an oxidation state: in a salt it's usually smaller, and in an alloy it also counts how the atoms share the space.", "Our own script averages the atoms' charges, and gives any maximum of the density on a bond between two like atoms of a non-metal or metalloid to those atoms.", "The remaining notes are on the crystal's structure and ground state.", "In our tests on five chlorides and bromides, the gap in r²SCAN with a U was up to 1.5 eV too narrow.", "r²SCAN+U+rVV10 can choose the wrong magnetic order, or give one to a crystal that really has none."], "structure": {"cell": {"a": 7.296, "b": 9.642, "c": 9.531}, "sites": [["K", "4d", 0.1787, 0.25, 0.25], ["Fe", "4c", 0.25, 0, 0.6838], ["Cl", "8e", 0.0086, 0.0455, 0.8165], ["Cl", "8e", 0.1674, 0.679, 0.9468]], "relaxed_in": "r²SCAN+U+rVV10 (U = 2.5 eV on Fe)", "starting_structure": "a calculated one from the Materials Cloud three-dimensional crystals database, as copied in the data set Massive Atomic Diversity"}, "values": {"mean_charges_e": {"K": 0.87, "Fe": 1.62, "Cl": -0.62}, "mean_basin_volumes_Å3": {"K": 20.7, "Fe": 11.0, "Cl": 33.7}}, "ground_state": {"method": "r²SCAN+U+rVV10", "program": "our DFT code", "energy_above_hull_meV_per_atom": 0, "magnetic_order": "antiferromagnetic"}, "notes_on_the_results": {"notes": ["The remaining notes are on the crystal's structure and ground state.", "The crystal's relaxation began in space group P2_1/c with 24 atoms in the primitive cell, and ended within 0.03 Å of the higher symmetry of space group Pnna."]}, "run_times": {"this_property": ["Our DFT code, r²SCAN+U+rVV10 single point with Bader charges (24 atoms, 54 k-points, spin-polarised): 89 s on 16 vCPUs (AMD EPYC)."]}}